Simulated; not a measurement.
{"formula": "Na3Sc3HfO8", "space_group": "R-3m", "property": "spin–orbit splittings at the band edges", "method": {"name": "r²SCAN with spin–orbit coupling", "program": "dft", "known_error": "In our tests on 11 semiconductors with no atom heavier than tellurium, r²SCAN's split-off energies were typically 5% under the measured ones (in Carrier and Wei, arXiv:cond-mat/0403409), while its gaps are usually too narrow, and its spin splittings have had only one test against measurement (Sakano et al., arXiv:1205.3005)."}, "notes": ["The bands, and so the gap, were made self-consistent with spin–orbit coupling, with no atom moved.", "The crystal has an inversion, which with time reversal keeps every level twofold, so no band's spins are split.", "Coordinates of k are in the reciprocal axes of the conventional cell.", "The remaining notes are on the crystal's structure and ground state.", "The gap in r²SCAN is typically 20 to 30% too narrow, by our tests."], "values": {"r²SCAN_gap_without_the_coupling_eV": 4.56, "r²SCAN_gap_with_the_coupling_eV": 4.55, "valence_top_at": "near k = (0.25, 0.25, 0)", "conduction_bottom_at": "Γ", "valence_spin_splitting_meV": 0, "valence_spin_splitting_coefficient_α_eV_Å": 0, "conduction_spin_splitting_meV": 0, "conduction_spin_splitting_coefficient_α_eV_Å": 0}, "structure": {"cell": {"a": 6.332, "c": 16.424}, "sites": [["Na", "9d", 0.5, 0, 0.5], ["Sc", "9e", 0.5, 0, 0], ["Hf", "3a", 0, 0, 0], ["O", "6c", 0, 0, 0.2668], ["O", "18h", 0.1624, 0.8376, 0.0653]], "relaxed_in": "r²SCAN", "starting_structure": "a calculated one from the Alexandria database"}, "ground_state": {"method": "r²SCAN", "program": "dft", "energy_above_hull_meV_per_atom": 44, "magnetic_order": "none"}, "notes_on_the_results": {"notes": ["Without the coupling, the conduction edge at Γ has three levels within 207 meV. With it, the second pair of levels there lies 208 meV higher than the first, and the third 212 meV higher. The closest fit to one threefold level has a split-off energy of 6.8 meV. That doesn't count as a value, since unrelated levels can fit so small an energy by chance.", "Without the coupling, the valence edge isn't a threefold level that lies clear of the other bands, so it gets no split-off energy."]}, "run_times": {"this_property": ["r²SCAN+SOC single point with band energies (15 atoms, 4×4×4 k-mesh, with a search for the band edges over many further k-points): 16 s on 16 vCPUs (Intel Xeon)."]}}